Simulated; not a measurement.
{"formula": "K3Mg2SbO6", "space_group": "C2/m", "property": "electric field gradients and quadrupole couplings", "method": {"name": "r²SCAN", "program": "dft", "known_error": "In our tests on 74 crystals, 83 quadrupole couplings of various elements lay typically 10% from the measured ones, and within 25% four times in five, though small ones can be far off."}, "notes": ["The gradients are for atoms at rest. Vzz is the tensor's principal value of largest size. A coupling is the size of eQVzz/h, for the isotope's tabulated quadrupole moment Q (Stone, IAEA, INDC(NDS)-0833, 2021). A site's number counts its element's sites in the structure's order.", "Spin–orbit coupling is left out, which can move the gradients at and beside Sb. In our tests it moved some heavy elements' by next to nothing, and Bi's in Bi₂Se₃ by over half.", "The remaining notes are on the crystal's structure and ground state.", "The gap in r²SCAN is typically 20 to 30% too narrow, by our tests."], "values": {"sites": {"K1": {"Vzz_1e21_V_per_m2": -7.24, "asymmetry": 0.01, "isotope": "39K", "quadrupole_coupling_size_MHz": 10.6, "highest_NQR_line_MHz": 5.28}, "K2": {"Vzz_1e21_V_per_m2": -6.92, "asymmetry": 0.03, "isotope": "39K", "quadrupole_coupling_size_MHz": 10.1, "highest_NQR_line_MHz": 5.04}, "Mg": {"Vzz_1e21_V_per_m2": 1.04, "asymmetry": 0.14, "isotope": "25Mg", "quadrupole_coupling_size_MHz": 5.0, "highest_NQR_line_MHz": 1.49}, "Sb": {"Vzz_1e21_V_per_m2": 3.71, "asymmetry": 0.05, "Vzz_axis": "at 57° to its shortest bond (to O)", "isotope": "121Sb", "quadrupole_coupling_size_MHz": 48.8, "highest_NQR_line_MHz": 14.6}, "O1": {"Vzz_1e21_V_per_m2": 7.74, "asymmetry": 0.07, "isotope": "17O", "quadrupole_coupling_size_MHz": 4.79, "highest_NQR_line_MHz": 1.44}, "O2": {"Vzz_1e21_V_per_m2": 7.81, "asymmetry": 0.11, "isotope": "17O", "quadrupole_coupling_size_MHz": 4.83, "highest_NQR_line_MHz": 1.45}}}, "structure": {"cell": {"a": 5.453, "b": 9.455, "c": 6.324, "beta": 106.63}, "sites": [["K", "2a", 0, 0, 0], ["K", "4g", 0, 0.3264, 0], ["Mg", "4h", 0, 0.1664, 0.5], ["Sb", "2d", 0, 0.5, 0.5], ["O", "4i", 0.2457, 0, 0.679], ["O", "8j", 0.2165, 0.3429, 0.6762]], "relaxed_in": "r²SCAN", "starting_structure": "a calculated one from the Alexandria database"}, "ground_state": {"method": "r²SCAN", "program": "dft", "energy_above_hull_meV_per_atom": 17, "magnetic_order": "none"}, "notes_on_the_results": {"notes": ["By Löwdin's projections, Sb's p orbital along the axis of Vzz holds 0.63 electrons, and the two across it 0.63 each on average. These counts move charge from anions to cations, so they compare only between sites with like neighbours, and to about 0.03 electron. In our tests an imbalance of under 0.2 electron followed the gradient poorly."]}, "run_times": {"this_property": ["r²SCAN single point with electric field gradients (12 atoms, 240 k-points): 25 s on 4 vCPUs (Intel Xeon).", "r²SCAN single point (12 atoms, 240 k-points): 27 s on 4 vCPUs (Intel Xeon).", "Together these used 3.5 vCPU-minutes."]}}